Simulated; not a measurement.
{"series": "cyclo[C(CH2CH3)(SiH3)CHCHCHCH]* → (EtCp)* + SiH3* (EtCp is ethylcyclopentadienyl, C7H9), on the clean faces of conductors", "what_changes": "the face", "about": "These values are gathered from the members' own records, and the series may have further members that aren't given here. A pair of members is compared in the methods that have both. The methods disagree on it if two put it in opposite orders, each by more than any stated margin, and it's otherwise too close to tell if one is within that margin. Signs are counted likewise. A percentage is null where the mean size is within the margin. Agreement between methods doesn't show that they're right.", "quantities": [{"quantity": "the reaction's energy, in eV", "methods_and_checks": ["Plane-wave PAW DFT. rev-vdW-DF2 made the structures and vibrations, from starts that learned potentials proposed, and r²SCAN+rVV10, optB88-vdW and RPBE are single points on those structures. optB88-vdW is close kin to rev-vdW-DF2, so their agreement shows little, and RPBE has no dispersion, so it binds large fragments too weakly. A star marks what is adsorbed. Each fragment is alone in its cell on a clean face, where a film that grows is crowded and rough. Energies are electronic, with no zero-point energy unless they say so. Against 9 binding energies of H, O and small molecules on Ru, Rh and Ir, derived from measurements, the mean absolute error was 0.33 eV (29% of the mean size) in rev-vdW-DF2, 0.49 (43%) in r²SCAN+rVV10, 0.33 (29%) in optB88-vdW and 0.29 (25%) in RPBE. In rev-vdW-DF2, all of them were too strong. RPBE's error is mostly that of NH₃ and two alkanes, which it binds too weakly or not at all. In rev-vdW-DF2, 7 differences between them of over 0.2 eV (0.61 on average) were 25% off, and 100% had the right sign. So rev-vdW-DF2 missed our pass mark (0.2 eV and 25%, with differences under 50% off and 85% right in sign). Trends between faces are barely tested. No measured case had a halogen, a precursor or a large ligand, or was on Mo or a compound."], "members": [{"member": "CoSi₂(110)", "rev-vdW-DF2": -0.65, "r²SCAN+rVV10": -0.72, "optB88-vdW": -0.66, "RPBE": -0.59}, {"member": "CoSi₂(111)", "note": "cyclo[C(CH2CH3)(SiH3)CHCHCHCH]* is taken as it lands from the gas, with no full bond from its Si to the slab. A form with one may be much lower, and may be the one in which it lands on another face.", "rev-vdW-DF2": -1.2, "r²SCAN+rVV10": -1.6, "optB88-vdW": -0.92, "RPBE": -0.73}, {"member": "CsCl-type RuSi(110)", "rev-vdW-DF2": -0.01, "r²SCAN+rVV10": 0.0, "optB88-vdW": -0.09, "RPBE": 0.02}, {"member": "IrSi(011)", "note": "cyclo[C(CH2CH3)(SiH3)CHCHCHCH]* is taken as it lands from the gas, with no full bond from its Si to the slab. A form with one may be much lower, and may be the one in which it lands on another face.", "rev-vdW-DF2": -1.09, "r²SCAN+rVV10": -1.32, "optB88-vdW": -0.97, "RPBE": -1.22}, {"member": "NiSi(010)", "note": "SiH3* has a pose 0.10 eV lower in rev-vdW-DF2 that counts as broken, though its Si–H distance is only 2.08 Å, so its energy depends on where a bond is taken to end.", "rev-vdW-DF2": -0.2, "r²SCAN+rVV10": -0.23, "optB88-vdW": -0.27, "RPBE": -0.32}, {"member": "NiSi(111)", "note": "cyclo[C(CH2CH3)(SiH3)CHCHCHCH]* is taken as it lands from the gas, with no full bond from its Si to the slab. A form with one may be much lower, and may be the one in which it lands on another face.", "rev-vdW-DF2": -1.17, "r²SCAN+rVV10": -1.27, "optB88-vdW": -1.2, "RPBE": -1.29}, {"member": "NiSi₂(111)", "note": "cyclo[C(CH2CH3)(SiH3)CHCHCHCH]* is taken as it lands from the gas, with no full bond from its Si to the slab. A form with one may be much lower, and may be the one in which it lands on another face.", "rev-vdW-DF2": -0.85, "r²SCAN+rVV10": -0.97, "optB88-vdW": -0.85, "RPBE": -1.01}, {"member": "δ-Ni₂Si(100)", "rev-vdW-DF2": -0.63, "r²SCAN+rVV10": -0.77, "optB88-vdW": -0.55, "RPBE": -0.56}], "agreement": {"margin": 0.05, "all methods but RPBE": {"on_each_member's_sign": {"agree": 7, "disagree": 0, "too_close_to_tell": 1}, "on_each_pair's_order": {"agree": 24, "disagree": 1, "too_close_to_tell": 3}}, "all methods": {"on_each_member's_sign": {"agree": 7, "disagree": 0, "too_close_to_tell": 1}, "on_each_pair's_order": {"agree": 23, "disagree": 3, "too_close_to_tell": 2}}, "r²SCAN+rVV10 against rev-vdW-DF2": {"on_each_member's_sign": {"agree": 7, "disagree": 0, "too_close_to_tell": 1}, "on_each_pair's_order": {"agree": 25, "disagree": 0, "too_close_to_tell": 3}, "mean_difference": -0.135, "mean_absolute_difference_as_percent_of_the_mean_size": 19.0, "mean_absolute_difference_in_changes_between_members_as_percent_of_their_mean_size": 27.8}, "optB88-vdW against rev-vdW-DF2": {"on_each_member's_sign": {"agree": 7, "disagree": 0, "too_close_to_tell": 1}, "on_each_pair's_order": {"agree": 25, "disagree": 0, "too_close_to_tell": 3}, "mean_difference": 0.0362, "mean_absolute_difference_as_percent_of_the_mean_size": 11.6, "mean_absolute_difference_in_changes_between_members_as_percent_of_their_mean_size": 25.8}, "RPBE against rev-vdW-DF2": {"on_each_member's_sign": {"agree": 7, "disagree": 0, "too_close_to_tell": 1}, "on_each_pair's_order": {"agree": 24, "disagree": 2, "too_close_to_tell": 2}, "mean_difference": 0.0125, "mean_absolute_difference_as_percent_of_the_mean_size": 20.0, "mean_absolute_difference_in_changes_between_members_as_percent_of_their_mean_size": 41.3}}}, {"quantity": "the barrier, as the rise from the reactants to the highest of them, the top and the products, in eV", "methods_and_checks": ["Plane-wave PAW DFT. rev-vdW-DF2 made the structures and vibrations, from starts that learned potentials proposed, and r²SCAN+rVV10, optB88-vdW and RPBE are single points on those structures. optB88-vdW is close kin to rev-vdW-DF2, so their agreement shows little, and RPBE has no dispersion, so it binds large fragments too weakly. A star marks what is adsorbed. Each fragment is alone in its cell on a clean face, where a film that grows is crowded and rough. Energies are electronic, with no zero-point energy unless they say so. Against 15 barriers of small molecules on Ru, Rh, Ir and NiAl, derived from measurements (three are those of functionals that match molecular beams, one of them RPBE), the mean absolute error was 0.41 eV (46% of the mean size) in rev-vdW-DF2, 0.50 (55%) in r²SCAN+rVV10, 0.35 (39%) in optB88-vdW and 0.16 (18%) in RPBE. On average rev-vdW-DF2 put the 7 from the gas 0.56 eV (77%) too low, the 5 splittings on the surface 0.29 eV (31%) too low and the 3 recombinations 0.28 eV (22%) too high. In rev-vdW-DF2, 29 differences between them of over 0.2 eV (0.87 on average) were 58% off, and 86% had the right sign. So rev-vdW-DF2 missed our pass mark (0.2 eV and 25%, with differences under 50% off and 85% right in sign). RPBE met it. Trends between faces are barely tested. No measured case had a halogen, a precursor or a large ligand, or was on Mo or a silicide."], "members": [{"member": "CoSi₂(110)", "note": "On PET-MAD the molecule broke as it landed in 47 of 112 tries, so it probably also has a faster way to split than this one.", "r²SCAN+rVV10": 2.2, "optB88-vdW": 1.98, "RPBE": 2.43}, {"member": "CoSi₂(111)", "note": "cyclo[C(CH2CH3)(SiH3)CHCHCHCH]* is taken as it lands from the gas, with no full bond from its Si to the slab. A form with one may be much lower, and may be the one in which it lands on another face.", "rev-vdW-DF2": 0.72, "r²SCAN+rVV10": 0.69, "optB88-vdW": 0.83, "RPBE": 0.83}, {"member": "CsCl-type RuSi(110)", "note": "On PET-MAD the molecule broke as it landed in 38 of 112 tries, so it probably also has a faster way to split than this one.", "rev-vdW-DF2": 1.17, "r²SCAN+rVV10": 1.2, "optB88-vdW": 1.09, "RPBE": 0.89}, {"member": "IrSi(011)", "note": "Further bonds part past its top. cyclo[C(CH2CH3)(SiH3)CHCHCHCH]* is taken as it lands from the gas, with no full bond from its Si to the slab. A form with one may be much lower, and may be the one in which it lands on another face. On PET-MAD the molecule broke as it landed in 21 of 112 tries, so it probably also has a faster way to split than this one.", "rev-vdW-DF2": 1.4, "r²SCAN+rVV10": 1.57, "optB88-vdW": 1.29, "RPBE": 0.62}, {"member": "NiSi(010)", "note": "SiH3* has a pose 0.10 eV lower in rev-vdW-DF2 that counts as broken, though its Si–H distance is only 2.08 Å, so its energy depends on where a bond is taken to end.", "rev-vdW-DF2": 1.33, "r²SCAN+rVV10": 1.44, "optB88-vdW": 1.31, "RPBE": 1.16}, {"member": "NiSi(111)", "note": "On the lowest proposed path DFT couldn't converge this step's saddle, so the barrier is only an estimate, which may be too high or too low. cyclo[C(CH2CH3)(SiH3)CHCHCHCH]* is taken as it lands from the gas, with no full bond from its Si to the slab. A form with one may be much lower, and may be the one in which it lands on another face. ", "rev-vdW-DF2": 1.52, "r²SCAN+rVV10": 1.73, "optB88-vdW": 1.49, "RPBE": 0.8}, {"member": "NiSi₂(111)", "note": "cyclo[C(CH2CH3)(SiH3)CHCHCHCH]* is taken as it lands from the gas, with no full bond from its Si to the slab. A form with one may be much lower, and may be the one in which it lands on another face.", "rev-vdW-DF2": 0.78, "r²SCAN+rVV10": 0.84, "optB88-vdW": 0.84, "RPBE": 0.7}, {"member": "δ-Ni₂Si(100)", "note": "On PET-MAD the molecule broke as it landed in 15 of 112 tries, so it probably also has a faster way to split than this one.", "rev-vdW-DF2": 1.23, "r²SCAN+rVV10": 1.23, "optB88-vdW": 1.32, "RPBE": 1.25}]}]}